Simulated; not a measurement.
{"series": "Guests making the same hops into vacancies of amorphous W₂N, in which only the guest changes", "guest": "W", "host": "amorphous W₂N", "what": "One W atom on a site of W, hopping into a vacancy of that site's element beside it. A real glass needn't diffuse by vacancies, which can close up, above all when it's warm.", "method": "Plane-wave PAW DFT in our DFT code, in neutral cells at the host's own lattice, with a Gaussian smearing of 0.1 eV and no vibrational terms. r²SCAN relaxed the atoms to about 0.025 eV/Å, and ran climbing-image elastic bands to 0.06, at the one k-point (¼, ¼, ¼) and without the program's default test that a top has only one unstable direction. Its energies are single points with a search for lower electronic states, on a shifted 2×2×2 mesh, with a smooth cutoff centred on 510 eV, and are extrapolated to no smearing. PBEsol and RPBE have the same structures, scaled to the host's volume in that functional, with no relaxation or search of their own, so a very low barrier can come out negative. They start from r²SCAN's state, or for a foreign guest from V to Ni afresh, with a moment on it.", "search": "The learned potential PET-MAD-S 1.6 tried 24 random vacancies, each with up to three of its nearest like atoms. 23 stayed open at both ends of a hop with a barrier, and each took its easiest such hop. r²SCAN ran 12 of them for the host's own atom, and these are among those that it confirmed. So they aren't a fair sample of all its sites, and probably favour that atom over a guest. A guest starts from that atom's band. The potential also relaxed three bowed paths for it, and r²SCAN ran the lowest that went another way, if that was about as low. Other neighbours' hops, and the vacancy's way back round the guest, weren't tried.", "definitions": "The substitution energy is that of exchanging a host atom for the guest, with both elements as reservoirs. It and the binding count from any lower state to which the host relaxed once its atom was put back (host_settled_by_eV). A vacancy's formation energy is against its own element too. The binding is positive where the guest makes the vacancy cheaper to form. The barrier is the path's top over its start. The activation over the host's own atom is the guest's barrier, less that atom's on the same hop and less the binding. An element's reference is its crystal, relaxed in each functional: body-centred cubic W. A rate is (kT/h) exp(−barrier/kT), with that prefactor assumed, for a guest that is already at the start. It ignores the hop back, and so is no rate of diffusion. Neighbours lie within 0.45 Å of the sum of the two covalent radii. Charges and volumes are Bader's, and are null where the program warned of unstable basins at or beside the guest, and for Be, whose charges proved erratic. Moments are Hirshfeld's, and in a host that is otherwise no magnet a small one on the cell alone may be an artefact. atoms_near lists those within 3.6 Å of the guest, by their x, y and z from it in Å. band is at the one k-point, and gives each image's distance of the guest from its start in Å, and its energy in eV. Of the other bands, an unfinished one was usually stopped as too high, so its top is no saddle, and one to no well ends under 0.05 eV below its top. band's_warnings are the program's own codes. estimated_change_at_a_relaxed_volume_eV comes from the pressures and the bulk modulus, and isn't included in any value.", "lab_check": "This sort of host hasn't been checked. In metallic glasses, changes between guests in the main method's mean activation over the host's own atom missed those in measured activation energies of diffusion by 105% of their size.", "known_errors": "Sites differ, and one guest's barriers in one host scatter by a median 60% of their mean. A missed path leaves a barrier too high. Twice as many bowed paths from another seed moved 48 barriers by a mean of 0.000 eV (0.0% of their mean size). Going from the one k-point to the mesh moved 1309 barriers of voids and vacancies by a mean of 0.05 eV (5% of their mean size), and a 3×3×3 mesh then moved 16 voids' barriers by a mean of 0.02 eV (1% of their mean size). VASP's r²SCAN, on the same structures, differed from 23 barriers by a mean of 0.005 eV (0.5% of their mean size). The test of a top's order left 13 voids' barriers unchanged, 12 of them in metallic glasses. Three more, in trial cells of nitrides, gave no comparison, as the repeat found a lower start. No larger cell was tried.", "the_host": {"cells": "3 periodic cells with no surface, chosen from four or five for a low energy and no strong Bragg peak, though so small a cell can be partly ordered or demixed. Learned potentials quenched them from the melt (PET-MAD-S 1.6 at about 300 K/ps), with springs to keep hot anions from pairing. The learned PET-MAD-S 1.6 annealed each briefly and kept whichever of 520 or more local disturbances, swaps of unlike atoms among them, lowered it, and r²SCAN relaxed it to about zero stress. Such a glass can still settle further, and a deposited film can be more porous, less pure or crystalline.", "atoms_in_a_cell": {"N": 36, "W": 72}, "in_r²SCAN_without_spin": {"density_g_cm3": 16.05, "one_cell's_rough_bulk_modulus_GPa": 280, "states_at_the_Fermi_level_per_eV_and_atom": 0.44, "mean_Bader_charges_e": {"N": -1.51, "W": 0.76}}}, "over_the_hops": {"on_W_sites": {"barrier_eV": {"count": 4, "mean": {"r²SCAN": 1.68, "PBEsol": 1.58, "RPBE": 1.6}, "r²SCAN's_range": [0.93, 2.74], "r²SCAN's_standard_error": 0.39, "methods'_agreement_beyond_0.05_eV": {"on_each_member's_sign": {"agree": 4, "disagree": 0}, "on_each_pair's_order": {"agree": 6, "disagree": 0}}}}}, "hops": [{"hop": 1, "cell": 1, "between_sites_of": "W", "barrier_eV": {"r²SCAN": 1.27, "PBEsol": 1.15, "RPBE": 1.23}, "end_over_start_eV": {"r²SCAN": 0.66, "PBEsol": 0.56, "RPBE": 0.64}, "vacancy's_formation_energy_with_no_guest_eV": {"r²SCAN": 0.19, "PBEsol": 0.34, "RPBE": 0.08}, "log10_of_the_hop's_rate_per_s": {"100 °C": {"r²SCAN": -4.3, "PBEsol": -2.7, "RPBE": -3.7, "spread": 1.6}, "400 °C": {"r²SCAN": 3.6, "PBEsol": 4.5, "RPBE": 3.9, "spread": 0.9}}, "in_r²SCAN": {"at_the_start": {"neighbours": {"N": {"count": 2, "shortest_Å": 2.12, "mean_Å": 2.16}, "W": {"count": 12, "shortest_Å": 2.61, "mean_Å": 3.04}}, "charge_e": 0.51, "volume_Å³": 16.6, "moment_μB": 0.0, "atoms_near": "N -0.59 0.86 1.84; N -0.65 -0.60 -2.01; W -2.07 0.93 -1.28; W 2.52 0.51 -0.55; W 0.88 -1.97 -1.60; W 0.52 2.54 -0.94; W 1.23 1.99 1.58; W 0.22 -0.84 2.76; W -1.43 2.67 0.98; W 1.45 -2.61 1.20; W 0.92 0.48 -3.14; W -2.61 0.21 2.09; N -1.77 -1.56 2.55; W 2.98 -0.53 1.76; W -2.18 -2.04 -1.92"}, "at_the_top": {"neighbours": {"N": {"count": 2, "shortest_Å": 2.18, "mean_Å": 2.22}, "W": {"count": 9, "shortest_Å": 2.66, "mean_Å": 2.94}}, "charge_e": 0.57, "volume_Å³": 17.4, "moment_μB": 0.0, "atoms_near": "N -0.71 -0.29 2.04; N 0.06 0.47 -2.20; W 1.72 -0.74 -1.89; W 1.23 0.58 2.31; W -1.20 2.05 -1.43; W 0.40 -2.72 -0.73; W -1.42 -1.03 -2.27; N -1.65 -2.26 -0.76; N 0.17 2.29 1.76; W -1.78 1.48 1.76; W 2.38 -1.47 0.99; W 0.12 -2.28 2.48; W 3.02 1.46 -0.63"}, "moving_most_across_the_top": "the guest", "at_the_end": {"neighbours": {"N": {"count": 2, "shortest_Å": 2.02, "mean_Å": 2.04}, "W": {"count": 8, "shortest_Å": 2.71, "mean_Å": 2.86}}, "charge_e": 0.7, "volume_Å³": 16.8, "moment_μB": 0.0}, "jump_Å": 2.07, "neighbours_left_behind": 8, "other_atoms_that_moved_over_1_Å": [], "band": [[0.0, 0.0], [0.3, 0.36], [0.8, 0.86], [1.0, 0.97], [1.4, 1.24], [1.8, 0.66], [1.9, 0.74], [2.1, 0.6]], "band's_warnings": ["neb_end_point"], "moved_with_spin": false, "rise_in_the_cell's_pressure_from_start_to_top_GPa": -0.57, "estimated_change_at_a_relaxed_volume_eV": {"barrier": -0.04}}}, {"hop": 2, "cell": 1, "between_sites_of": "W", "barrier_eV": {"r²SCAN": 1.78, "PBEsol": 1.6, "RPBE": 1.62}, "end_over_start_eV": {"r²SCAN": 1.26, "PBEsol": 1.06, "RPBE": 1.15}, "vacancy's_formation_energy_with_no_guest_eV": {"r²SCAN": 1.09, "PBEsol": 1.42, "RPBE": 1.06}, "log10_of_the_hop's_rate_per_s": {"100 °C": {"r²SCAN": -11.2, "PBEsol": -8.8, "RPBE": -9.0, "spread": 2.4}, "400 °C": {"r²SCAN": -0.2, "PBEsol": 1.1, "RPBE": 1.0, "spread": 1.3}}, "in_r²SCAN": {"at_the_start": {"neighbours": {"W": {"count": 11, "shortest_Å": 2.53, "mean_Å": 2.91}}, "charge_e": 0.1, "volume_Å³": 17.9, "moment_μB": 0.0, "atoms_near": "W -1.74 1.43 1.15; W 1.99 -1.24 -1.13; W 0.82 1.13 -2.41; W -2.05 -1.56 1.12; W 2.40 0.15 1.49; W 0.74 -2.49 1.47; W -0.42 -0.33 2.96; W 0.19 3.02 -0.33; W -0.32 -2.87 -0.97; W 0.68 2.12 2.14; W -0.74 -0.89 -3.02; N 2.04 2.40 -1.09"}, "at_the_top": {"neighbours": {"N": {"count": 1, "shortest_Å": 2.67, "mean_Å": 2.67}, "W": {"count": 13, "shortest_Å": 2.54, "mean_Å": 3.1}}, "charge_e": 0.26, "volume_Å³": 17.8, "moment_μB": 0.0, "atoms_near": "W 0.64 -1.37 -2.04; W -0.11 1.02 2.39; W 2.24 0.75 -1.09; N -1.24 2.13 -1.04; W -0.57 -1.75 2.22; N -2.89 -0.29 -0.40; W -1.57 -2.50 -0.17; W -2.14 -0.82 -2.13; W -2.69 0.19 1.59; W -1.42 2.81 0.85; W -0.88 1.28 -2.88; W 1.62 2.70 0.94; W 1.07 -3.20 0.19; W 3.24 -1.48 0.07"}, "moving_most_across_the_top": "the guest", "at_the_end": {"neighbours": {"N": {"count": 2, "shortest_Å": 2.11, "mean_Å": 2.16}, "W": {"count": 12, "shortest_Å": 2.62, "mean_Å": 2.99}}, "charge_e": 0.55, "volume_Å³": 16.2, "moment_μB": 0.0}, "jump_Å": 2.49, "neighbours_left_behind": 6, "other_atoms_that_moved_over_1_Å": [], "band": [[0.0, 0.0], [0.4, 0.17], [0.7, 0.59], [1.2, 1.16], [1.6, 1.53], [1.9, 1.67], [2.3, 1.33], [2.5, 1.12]], "moved_with_spin": false, "rise_in_the_cell's_pressure_from_start_to_top_GPa": -0.12, "estimated_change_at_a_relaxed_volume_eV": {"barrier": -0.01}}}, {"hop": 3, "cell": 2, "between_sites_of": "W", "barrier_eV": {"r²SCAN": 2.74, "PBEsol": 2.79, "RPBE": 2.66}, "end_over_start_eV": {"r²SCAN": 1.41, "PBEsol": 1.39, "RPBE": 1.49}, "vacancy's_formation_energy_with_no_guest_eV": {"PBEsol": 0.62, "RPBE": 0.01}, "log10_of_the_hop's_rate_per_s": {"100 °C": {"r²SCAN": -24.1, "PBEsol": -24.8, "RPBE": -23.0, "spread": 1.8}, "400 °C": {"r²SCAN": -7.4, "PBEsol": -7.8, "RPBE": -6.7, "spread": 1.1}}, "in_r²SCAN": {"at_the_start": {"neighbours": {"N": {"count": 2, "shortest_Å": 2.11, "mean_Å": 2.17}, "W": {"count": 11, "shortest_Å": 2.76, "mean_Å": 3.0}}, "charge_e": 0.52, "volume_Å³": 16.9, "moment_μB": 0.0, "atoms_near": "N -0.82 0.32 -1.91; N -0.10 -1.28 1.82; W 1.81 -1.69 1.22; W -0.18 2.49 1.19; W 2.49 -0.70 -1.19; W -1.47 2.12 -1.24; W 2.29 1.16 1.29; W -2.53 0.46 1.33; W -0.02 -1.38 -2.58; W 0.29 0.40 2.94; W 1.51 2.70 -1.06; W -1.91 -2.11 1.70; N 2.02 -2.70 -0.49; W 0.88 1.16 -3.12; N -3.11 1.74 -0.17"}, "at_the_top": {"neighbours": {"N": {"count": 4, "shortest_Å": 2.05, "mean_Å": 2.22}, "W": {"count": 7, "shortest_Å": 2.65, "mean_Å": 3.01}}, "charge_e": 1.2, "volume_Å³": 15.4, "moment_μB": 0.0, "atoms_near": "N -1.27 -1.46 0.69; N 0.54 1.42 -1.52; N -0.44 -1.04 -1.83; N 1.14 -0.29 2.25; W 0.60 -2.45 -0.84; W -0.72 -0.78 2.47; W 1.40 -0.16 -2.38; N -2.68 0.70 0.47; W -1.20 1.85 1.81; W -0.10 3.05 -0.75; W 2.95 -0.43 1.50; N -1.78 3.05 0.26; W -3.31 -1.24 0.64"}, "moving_most_across_the_top": "the guest", "at_the_end": {"neighbours": {"N": {"count": 5, "shortest_Å": 2.06, "mean_Å": 2.14}, "W": {"count": 9, "shortest_Å": 2.87, "mean_Å": 3.04}}, "charge_e": 1.56, "volume_Å³": 13.7, "moment_μB": 0.0}, "jump_Å": 2.82, "neighbours_left_behind": 8, "other_atoms_that_moved_over_1_Å": [], "band": [[0.0, 0.0], [0.1], [0.2, 0.88], [0.5, 0.82], [0.6, 0.83], [0.9, 1.28], [1.3, 2.08], [1.8, 2.41], [1.8, 2.65], [2.3, 2.09], [2.8, 1.37]], "moved_with_spin": false, "rise_in_the_cell's_pressure_from_start_to_top_GPa": 0.92, "estimated_change_at_a_relaxed_volume_eV": {"barrier": 0.01}}}, {"hop": 4, "cell": 3, "between_sites_of": "W", "barrier_eV": {"r²SCAN": 0.93, "PBEsol": 0.78, "RPBE": 0.89}, "end_over_start_eV": {"r²SCAN": 0.47, "PBEsol": 0.42, "RPBE": 0.52}, "vacancy's_formation_energy_with_no_guest_eV": {"PBEsol": 1.9, "RPBE": 1.42}, "log10_of_the_hop's_rate_per_s": {"100 °C": {"r²SCAN": 0.3, "PBEsol": 2.3, "RPBE": 0.9, "spread": 2.0}, "400 °C": {"r²SCAN": 6.2, "PBEsol": 7.3, "RPBE": 6.5, "spread": 1.1}}, "in_r²SCAN": {"at_the_start": {"neighbours": {"W": {"count": 10, "shortest_Å": 2.6, "mean_Å": 2.9}}, "charge_e": 0.07, "volume_Å³": 18.3, "moment_μB": 0.0, "atoms_near": "W 1.74 -1.65 0.99; W -0.79 -2.47 -0.30; W 1.33 2.32 -0.18; W 0.05 1.42 -2.40; W 2.51 0.04 -1.26; W -2.04 -0.86 1.72; W -1.55 1.92 1.40; W -1.06 -0.95 -2.67; W -0.21 0.22 3.29; N -0.18 3.16 -1.28; W 2.62 1.16 2.00"}, "at_the_top": {"neighbours": {"N": {"count": 1, "shortest_Å": 2.24, "mean_Å": 2.24}, "W": {"count": 10, "shortest_Å": 2.65, "mean_Å": 3.02}}, "charge_e": 0.41, "volume_Å³": 17.2, "moment_μB": 0.0, "atoms_near": "N -1.61 1.50 -0.39; W 1.05 1.24 -2.09; W -0.53 1.63 2.03; W -0.10 -1.27 -2.33; W 0.13 -2.64 0.20; W -1.17 -1.13 2.20; W 2.16 1.73 0.39; N 0.80 2.81 -0.76; W 3.29 -0.30 -0.89; N -3.36 -0.58 -0.59; W 2.55 -1.98 1.26; W -2.64 -2.40 0.04"}, "moving_most_across_the_top": "the guest", "at_the_end": {"neighbours": {"N": {"count": 2, "shortest_Å": 2.05, "mean_Å": 2.05}, "W": {"count": 9, "shortest_Å": 2.63, "mean_Å": 2.95}}, "charge_e": 0.75, "volume_Å³": 16.4, "moment_μB": 0.0}, "jump_Å": 2.25, "neighbours_left_behind": 5, "other_atoms_that_moved_over_1_Å": [], "band": [[0.0, 0.0], [0.4, 0.21], [1.0, 0.02], [0.3, 0.1], [0.2, 0.18], [1.1, 0.89], [1.5, 0.71], [2.1, 0.29], [2.2, 0.46]], "band's_warnings": ["neb_end_point"], "moved_with_spin": false, "rise_in_the_cell's_pressure_from_start_to_top_GPa": -0.53, "estimated_change_at_a_relaxed_volume_eV": {"barrier": -0.02}}}], "run_times": ["r²SCAN relaxations and elastic bands in our DFT code, for a hop into a vacancy, 4 runs (107 atoms): 28 to 108 s each on one H200.", "searches for lower electronic states, and single points in r²SCAN, PBEsol and RPBE, in our DFT code, 7 runs (107 to 108 atoms): 32 to 92 s each on one H200.", "r²SCAN relaxation of an element's crystal in our DFT code (1 atoms): 9 s on 8 vCPUs (AMD EPYC).", "PBEsol relaxation of an element's crystal in our DFT code (1 atoms): 7 s on 8 vCPUs (AMD EPYC).", "RPBE relaxation of an element's crystal in our DFT code (1 atoms): 8 s on 8 vCPUs (AMD EPYC)."]}